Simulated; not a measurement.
{"formula": "Co4ZnGe2", "space_group": "R-3m", "property": "orbital make-up of the electronic states", "method": {"name": "r²SCAN, with Löwdin's projections of the states", "program": "our DFT code", "known_error": "In our tests on 61 crystals, our DFT code and VASP agreed within 0.05 eV on a centre and 1 point on a share nine times in ten, but another choice of orbitals often changes a share by 10 to 60% of itself, and typically moves a centre by 0.1 eV, or by 0.3 for an early metal's d and 0.7 for a metal's p."}, "notes": ["Our DFT code projects the states on free atoms' orbitals, made orthogonal by Löwdin's method, and our own script averages over energy, so counts and shares are approximate.", "A shell's centre is the mean energy of the middle 80% of its filled states, over all its element's atoms, and its marks are the means around their 10% and 90% points. Its count includes its share of the bonds, so a formally empty shell has one too.", "In our tests against measurement (in arXiv:1505.05245 and arXiv:2007.11150), r²SCAN put the d states of Zn and Cd 1.6 to 3.2 eV too high.", "Energies are from the Fermi level, and states are counted down to −12 eV, or −17 for Zn 3d, Ge 4s and Ge 4p. A shell may have gaps between its marks, so its centre is a mean and needn't be a level. Weight in a distant band can pull a mark far out, and the centre too.", "Densities of states are of both spins, and are converged to about 5%, except beside narrow peaks and in dips. Those at the Fermi level are averaged over about 0.1 eV, so beside a steep edge they take in its tail.", "The rest of the states lies in shells that aren't named, such as most elements' outer s, or in no orbital, as between the atoms. Most metals' empty p shells aren't projected on, so their neighbours' counts and shares take in part of that weight.", "The remaining notes are on the crystal's structure and ground state.", "r²SCAN puts the magnetic metals Cr, Fe and Co too low in energy beside many of their compounds, so one that has been made can seem unstable, most of all where that element is among its competing phases."], "caution": "The crystal's structure or ground state is in some doubt; see the notes after the results.", "structure": {"cell": {"a": 3.919, "c": 19.288}, "sites": [["Co", "6c", 0, 0, 0.1258], ["Co", "6c", 0, 0, 0.3767], ["Zn", "3a", 0, 0, 0], ["Ge", "6c", 0, 0, 0.2456]], "relaxed_in": "r²SCAN", "starting_structure": "a calculated one from the Alexandria database"}, "values": {"filled_shells": {"Co 3d": {"electrons_per_atom": 8.0, "centre_eV": -1.62, "lower_mark_eV": -3.7, "upper_mark_eV": -0.5}, "Zn 3d": {"electrons_per_atom": 9.9, "centre_eV": -7.69, "lower_mark_eV": -7.9, "upper_mark_eV": -6.8}, "Ge 4s": {"electrons_per_atom": 1.4, "centre_eV": -9.72, "lower_mark_eV": -11.3, "upper_mark_eV": -5.4}, "Ge 4p": {"electrons_per_atom": 3.2, "centre_eV": -4.23, "lower_mark_eV": -7.0, "upper_mark_eV": -2.1}}, "states_at_the_fermi_level_per_eV_per_atom": 0.43, "mean_states_per_eV_per_atom_in_ranges_from_the_fermi_level": {"−1.5 to 0 eV": 1.76, "−0.3 to 0 eV": 0.51, "0 to 0.3 eV": 0.42, "0 to 1.5 eV": 0.52}, "shares_at_the_fermi_level_percent": {"Co 3d": 81, "Ge 4p": 9, "Ge 4s": 2, "Zn 3d": 1, "the rest": 8}, "states_at_the_fermi_level_per_eV_per_atom_of_its_element": {"Co 3d": 0.6, "Zn 3d": 0.02, "Ge 4s": 0.023, "Ge 4p": 0.14}}, "ground_state": {"method": "r²SCAN", "program": "our DFT code", "energy_above_hull_meV_per_atom": 177, "magnetic_order": "antiferromagnetic"}, "notes_on_the_results": {"notes": ["Within 1.5 eV of the Fermi level the density of states, per eV and atom and averaged over about 0.1 eV, is highest (2.65) at −1.10 eV. It stays above half of that from −1.58 to −0.43 eV, which reaches beyond those 1.5 eV. Within 1.5 eV of the Fermi level it is lowest (0.37) at +0.40 eV.", "The remaining notes are on the crystal's structure and ground state.", "DFT often gives a metal weak moments that the real one lacks, so this one's may not be real."]}, "run_times": {"this_property": ["Our DFT code, r²SCAN single point with density of states (14 atoms, 324 k-points, 1,700-point k-mesh for the density of states, spin-polarised): 2.2 min on 16 vCPUs (Intel Xeon)."]}}